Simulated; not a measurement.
{"formula": "BaSO4", "space_group": "Pnma", "property": "point defect", "of": {"defect": "interstitial O"}, "method": {"name": "HSE06 supercell at one k-point, with the atoms held where r²SCAN left them after a search in PBEsol, and corrected for its size", "program": "VASP 6.6.1, with our DFT code for the band gap and the permittivities, and pydefect 0.10.1 for the correction", "known_error": "This sort of defect wasn't checked systematically, but donors' levels deeper than 0.1 eV were 0.3 eV from measured ones on average, and anion vacancies' 0.5 eV."}, "notes": ["Charges from +2 to −2 were calculated, in a supercell of 96 atoms whose images lie 11.4 Å apart. There, at one mean-value k-point, away from Γ, VASP relaxed 16 defect structures with PBEsol, and then, with r²SCAN, the best at each charge that the defect held. A relaxation stops, often at its first step in the second functional, once it is predicted to gain under 4 meV more in the first or 8 meV in the second, and that gain is counted. One that runs out of steps may have up to 50 meV left. The size correction (after Kumagai and Oba) uses a static permittivity of 8.5 to 16.0 by axis.", "Each charge's spin was chosen at a k-point that splits degenerate levels, and in PBEsol unless another came close there, so a higher one may be the true one. Only its likeliest places were calculated, so a lower one may have been missed. Only the nearest neighbours are listed, so longer bonds may be left out.", "The remaining notes are on the crystal's structure and ground state.", "The gap in r²SCAN is typically 20 to 30% too narrow, by our tests."], "caution": "Some of these results are doubtful; see the notes after them.", "structure": {"cell": {"a": 8.905, "b": 5.454, "c": 7.177}, "sites": [["Ba", "4c", 0.1845, 0.25, 0.1578], ["S", "4c", 0.0635, 0.25, 0.6906], ["O", "4c", 0.1851, 0.25, 0.5502], ["O", "4c", 0.4135, 0.25, 0.8941], ["O", "8d", 0.0807, 0.0291, 0.8115]], "relaxed_in": "r²SCAN", "starting_structure": "a measured one from the Crystallography Open Database"}, "values": {"host_band_gap_eV": 8.12, "stable_charges": [2, 1, 0, -1, -2], "transition_levels": [{"charges": "+2/+1", "above_valence_band_eV": 0.34, "below_conduction_band_eV": 7.78}, {"charges": "+1/0", "above_valence_band_eV": 1.35, "below_conduction_band_eV": 6.77}, {"charges": "0/-1", "above_valence_band_eV": 3.26, "below_conduction_band_eV": 4.85}, {"charges": "-1/-2", "above_valence_band_eV": 4.41, "below_conduction_band_eV": 3.71}]}, "ground_state": {"method": "r²SCAN", "program": "our DFT code", "energy_above_hull_meV_per_atom": 0, "magnetic_order": "none"}, "notes_on_the_results": {"notes": ["VASP then ran HSE06 on five of the defect's structures and on the perfect cell, with the atoms held. Those are the states that were stable in r²SCAN or might become so, and the hybrid hasn't tested any other charge. The valence-band top is the perfect cell's highest level, moved by r²SCAN's step from its k-point to the true top, and the gap of 8.1 eV is HSE06's by our DFT code.", "As the Fermi level rises through the gap, the defect's charge goes from +2 to +1, then 0, then −1, then −2. (+2/+1) lies 0.34 eV above the valence-band top and 7.78 eV below the conduction-band bottom. (+1/0) lies 1.35 eV above the valence-band top and 6.77 eV below the conduction-band bottom. (0/−1) lies 3.26 eV above the valence-band top and 4.85 eV below the conduction-band bottom. (−1/−2) lies 4.41 eV above the valence-band top and 3.71 eV below the conduction-band bottom.", "Counting from the valence-band top, the study from r²SCAN's energies, in the same gap, has (+2/+1) at 0.32 eV; (+1/0) at 1.40 eV; (0/−1) at 3.13 eV; (−1/−2) at 4.39 eV.", "At a charge of −2, it has 1 S at 1.46 Å, and 2 O atoms have moved 1.3 Å away from it. At a charge of −1, with one unpaired electron and 90% of the atoms' spin on one O, it has 1 S at 1.45 Å, and 2 O atoms have moved 1.0 to 1.1 Å away from it. At a charge of 0, it has 1 O at 1.48 Å and 1 S at 1.56 Å, and 2 O atoms have moved 0.7 Å away from it. At a charge of +1, with one unpaired electron and 94% of the atoms' spin on two O, it has 1 O at 1.34 Å, and 2 O atoms have moved 0.6 to 0.7 Å away from it. At a charge of +2, it has 2 O at 1.39 to 1.53 Å.", "At a charge of +1, HSE06 leaves a force of 1.2 eV/Å, net of any in the perfect cell, on an atom, so that state might gain up to some tenths of an eV by relaxing.", "In the study in r²SCAN, the last hole at a charge of +2 is bound hardly more deeply, if at all, than one that traps itself in the perfect crystal, which gains 1.06 eV with its self-interaction avoided. So it may belong or pass to the host, and that charge may not be stable. HSE06 often makes so wide a gap too narrow, by a few tenths of an eV or, in the widest, by over 2 eV, so levels may lie further from one edge or both than is given, and one just inside the true gap may be missed.", "The remaining notes are on the crystal's structure and ground state.", "Learned potentials relaxed some other structures of this formula and put them higher, and DFT didn't calculate them, so one may still be lower."]}, "run_times": {"this_property": ["Our DFT code, r²SCAN single point (24 atoms, 36 k-points): 12 s on 4 vCPUs (AMD EPYC).", "Our DFT code, HSE06 single point with band energies (24 atoms, 16 k-points, bands at 2 k-points): 74 s on 16 vCPUs (AMD EPYC).", "Our DFT code, r²SCAN single point with band energies (24 atoms, 64 k-points, bands at 4 k-points): 21 s on 4 vCPUs (AMD EPYC).", "Our DFT code, r²SCAN DFPT Γ-point phonons, permittivity and Born charges with their ground state (24 atoms, 36 k-points, further k-points of its own for the field's response): 50 s on 16 vCPUs (AMD EPYC).", "pydefect, finite-size charge corrections, 19 runs: 2 to 3 s each on 4 vCPUs, summing to 42 s.", "Its runs, timed or not, include those on the perfect crystal, and the semilocal search for the defect's structures."]}}